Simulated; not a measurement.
{"material": "Mo(110) on Ni₂Si(100) (Co₂Si structure)", "family": "metal films on silicides and a germanide", "design": {"metal": "Mo(110)", "substrate": "Ni2Si(100)"}, "interface": "Mo(110) on Ni₂Si(100) (Co₂Si structure)", "metal_structure": "bcc", "model": "A clean film on a clean face, at 0 K. It is strained to a common cell with at least six of its atoms to a layer, and never to a smaller one or a multiple of that, even where the two lattices match, so it usually meets the face at many different sites. The work of adhesion is the work to part them, or twice the metal's surface energy if that is less. The contact angle follows from it by the Young–Dupré equation.", "method": "r²SCAN+rVV10 with PAW at 450 eV, in the DFT code. The learned potential PET-MAD searched for the face's reconstruction and the film's placing, and DFT relaxed the lowest that it found, with the ceramic's lower half held and the film's outer layers rigid. There is no dipole correction. Each material's crystal and surface energy, and an insulator's band edges, were calculated once beforehand, and aren't among this design's timed runs.", "check_against_measurements": {"summary": "No measurement of wetting was found for these crystals, so the values are unchecked. On insulating oxides and halides, the same method's changes were 0.73 J/m² off, against 0.84 for predicting none.", "properties": {}}, "work_of_adhesion_J_per_m2": 4.32, "work_to_part_J_per_m2": 4.32, "work_to_part_before_sides_relax_J_per_m2": 4.68, "work_to_part_by_PET_MAD_J_per_m2": 3.72, "given_back_as_sides_relax_J_per_m2": {"film": 0.14, "ceramic": 0.22}, "contact_angle_degrees": 74, "metal_surface_energy_J_per_m2": 3.37, "ceramic_surface_energy_mean_of_both_faces_J_per_m2": 2.29, "first_layer_above_highest_ceramic_atom_angstrom": 1.79, "first_layer_to_nearest_ceramic_atom": {"Mo–Ni": {"least_angstrom": 2.34, "mean_angstrom": 2.56, "film_atoms": 11, "film_atoms_near_the_least": 8, "near_means_within_angstrom": 0.35}, "Mo–Si": {"least_angstrom": 2.5, "mean_angstrom": 2.77, "film_atoms": 11, "film_atoms_near_the_least": 7, "near_means_within_angstrom": 0.35}}, "in_the_top_angstrom_of_a_cell_of_the_bare_face": "2 Ni and 2 Si", "area_angstrom2": 77.5, "film_principal_strains": [0.0281, -0.0189], "angle_as_laid_between_film_shortest_in_plane_bond_and_face_shortest_repeat_degrees": 28.4, "k_mesh": [3, 3, 1], "crystals": ["Ni₂Si is indexed in Pnma, with a = 4.908 Å, b = 3.693 Å, c = 6.997 Å, as DFT relaxed it. It started from the Crystallography Open Database's entry 2310985, which PET-MAD relaxed first."], "structure_relaxed_by_PET_MAD": {"cell_angstrom": [[3.693, 6.997, 0.0], [-7.386, 6.997, 0.0], [0.0, 0.0, 28.52]], "elements": ["Ni", "Ni", "Ni", "Ni", "Ni", "Ni", "Si", "Si", "Si", "Si", "Si", "Si", "Ni", "Ni", "Ni", "Ni", "Ni", "Ni", "Ni", "Ni", "Ni", "Ni", "Ni", "Ni", "Si", "Si", "Si", "Si", "Si", "Si", "Ni", "Ni", "Ni", "Ni", "Ni", "Ni", "Ni", "Ni", "Ni", "Ni", "Ni", "Ni", "Si", "Si", "Si", "Si", "Si", "Si", "Ni", "Ni", "Ni", "Ni", "Ni", "Ni", "Ni", "Ni", "Ni", "Ni", "Ni", "Ni", "Si", "Si", "Si", "Si", "Si", "Si", "Ni", "Ni", "Ni", "Ni", "Ni", "Ni", "Mo", "Mo", "Mo", "Mo", "Mo", "Mo", "Mo", "Mo", "Mo", "Mo", "Mo", "Mo", "Mo", "Mo", "Mo", "Mo", "Mo", "Mo", "Mo", "Mo", "Mo", "Mo", "Mo", "Mo", "Mo", "Mo", "Mo", "Mo", "Mo", "Mo", "Mo", "Mo", "Mo", "Mo", "Mo", "Mo", "Mo", "Mo", "Mo", "Mo", "Mo", "Mo", "Mo", "Mo"], "positions_angstrom": [[-2.773, 9.152, 5.5], [0.921, 2.156, 5.5], [0.921, 9.152, 5.5], [-6.466, 6.636, 6.156], [0.921, 6.636, 6.156], [-2.772, 6.636, 6.156], [-2.772, 11.343, 6.143], [0.921, 4.346, 6.143], [-2.772, 4.346, 6.143], [-0.926, 7.923, 6.118], [-4.619, 7.923, 6.118], [-0.926, 0.926, 6.118], [-0.926, 10.128, 6.807], [-4.619, 10.128, 6.807], [-0.926, 3.131, 6.807], [-4.619, 5.539, 7.31], [2.768, 5.539, 7.31], [-0.926, 5.539, 7.31], [-2.772, 8.48, 7.817], [-6.465, 8.48, 7.817], [0.922, 8.48, 7.817], [-2.771, 10.957, 8.434], [0.922, 3.96, 8.434], [-2.771, 3.96, 8.434], [-6.465, 6.26, 8.528], [0.921, 6.26, 8.528], [-2.772, 6.26, 8.528], [-0.924, 9.693, 9.004], [-4.617, 9.693, 9.004], [-0.924, 2.696, 9.004], [-0.925, 7.434, 9.233], [-4.618, 7.434, 9.233], [2.768, 7.434, 9.233], [-4.616, 4.945, 9.813], [-4.616, 11.942, 9.813], [-0.923, 4.945, 9.813], [-2.765, 9.012, 10.307], [0.917, 2.023, 10.338], [0.931, 9.022, 10.269], [-6.423, 6.547, 10.751], [0.902, 6.505, 10.888], [-2.829, 6.566, 10.757], [-2.748, 11.286, 10.984], [0.91, 4.257, 11.105], [-2.76, 4.312, 11.096], [-0.934, 7.79, 11.47], [-4.644, 7.759, 11.564], [2.767, 7.744, 11.466], [-0.883, 10.071, 11.637], [-4.594, 10.048, 11.662], [-0.957, 3.034, 11.745], [-4.621, 5.562, 12.295], [2.954, 5.579, 12.235], [-1.188, 5.669, 12.294], [-2.73, 8.078, 12.89], [-6.591, 8.0, 12.886], [0.942, 8.409, 12.706], [-2.727, 10.766, 13.176], [0.919, 3.446, 13.278], [-2.708, 3.833, 13.371], [-2.881, 12.878, 14.158], [0.895, 5.879, 13.3], [-2.694, 6.056, 14.215], [-0.938, 9.497, 13.84], [-4.402, 9.385, 13.883], [-0.945, 2.414, 14.079], [-0.682, 7.363, 14.238], [-4.7, 7.218, 14.266], [2.492, 7.122, 14.208], [-4.627, 4.63, 14.57], [-4.76, 11.545, 14.396], [-0.682, 4.827, 14.509], [-3.115, 11.077, 16.307], [-3.446, 14.308, 16.327], [-5.87, 15.49, 16.248], [-8.212, 16.747, 16.38], [-1.494, 16.22, 16.273], [-3.871, 17.376, 16.415], [-6.252, 18.633, 16.403], [-1.162, 13.053, 16.496], [-5.621, 12.431, 16.404], [-4.24, 20.506, 16.488], [-6.529, 21.903, 16.193], [-3.028, 9.48, 18.504], [-3.363, 12.654, 18.522], [-5.691, 13.964, 18.534], [-8.062, 15.184, 18.565], [-1.311, 14.601, 18.576], [-3.684, 15.827, 18.541], [-6.047, 17.107, 18.564], [-8.402, 18.378, 18.606], [-1.661, 17.782, 18.55], [-4.037, 18.987, 18.605], [-6.388, 20.307, 18.565], [-3.186, 11.07, 20.797], [-3.522, 14.251, 20.797], [-5.872, 15.523, 20.797], [-8.222, 16.795, 20.797], [-1.507, 16.159, 20.797], [-3.857, 17.431, 20.797], [-6.208, 18.703, 20.797], [-1.171, 12.979, 20.797], [-5.536, 12.342, 20.797], [-4.193, 20.611, 20.797], [-6.543, 21.883, 20.797], [-3.018, 9.48, 23.02], [-3.354, 12.661, 23.02], [-5.704, 13.933, 23.02], [-8.054, 15.205, 23.02], [-1.339, 14.569, 23.02], [-3.69, 15.841, 23.02], [-6.04, 17.113, 23.02], [-8.39, 18.385, 23.02], [-1.675, 17.749, 23.02], [-4.025, 19.021, 23.02], [-6.376, 20.293, 23.02]]}, "structure_relaxed_by_DFT": {"cell_angstrom": [[3.693, 6.997, 0.0], [-7.386, 6.997, 0.0], [0.0, 0.0, 28.52]], "elements": ["Ni", "Ni", "Ni", "Ni", "Ni", "Ni", "Si", "Si", "Si", "Si", "Si", "Si", "Ni", "Ni", "Ni", "Ni", "Ni", "Ni", "Ni", "Ni", "Ni", "Ni", "Ni", "Ni", "Si", "Si", "Si", "Si", "Si", "Si", "Ni", "Ni", "Ni", "Ni", "Ni", "Ni", "Ni", "Ni", "Ni", "Ni", "Ni", "Ni", "Si", "Si", "Si", "Si", "Si", "Si", "Ni", "Ni", "Ni", "Ni", "Ni", "Ni", "Ni", "Ni", "Ni", "Ni", "Ni", "Ni", "Si", "Si", "Si", "Si", "Si", "Si", "Ni", "Ni", "Ni", "Ni", "Ni", "Ni", "Mo", "Mo", "Mo", "Mo", "Mo", "Mo", "Mo", "Mo", "Mo", "Mo", "Mo", "Mo", "Mo", "Mo", "Mo", "Mo", "Mo", "Mo", "Mo", "Mo", "Mo", "Mo", "Mo", "Mo", "Mo", "Mo", "Mo", "Mo", "Mo", "Mo", "Mo", "Mo", "Mo", "Mo", "Mo", "Mo", "Mo", "Mo", "Mo", "Mo", "Mo", "Mo", "Mo", "Mo"], "positions_angstrom": [[-2.773, 9.152, 5.5], [0.921, 2.156, 5.5], [0.921, 9.152, 5.5], [-6.466, 6.636, 6.156], [0.921, 6.636, 6.156], [-2.772, 6.636, 6.156], [-2.772, 11.343, 6.143], [0.921, 4.346, 6.143], [-2.772, 4.346, 6.143], [-0.926, 7.923, 6.118], [-4.619, 7.923, 6.118], [-0.926, 0.926, 6.118], [-0.926, 10.128, 6.807], [-4.619, 10.128, 6.807], [-0.926, 3.131, 6.807], [-4.619, 5.539, 7.31], [2.768, 5.539, 7.31], [-0.926, 5.539, 7.31], [-2.772, 8.48, 7.817], [-6.465, 8.48, 7.817], [0.922, 8.48, 7.817], [-2.771, 10.957, 8.434], [0.922, 3.96, 8.434], [-2.771, 3.96, 8.434], [-6.465, 6.26, 8.528], [0.921, 6.26, 8.528], [-2.772, 6.26, 8.528], [-0.924, 9.693, 9.004], [-4.617, 9.693, 9.004], [-0.924, 2.696, 9.004], [-0.925, 7.434, 9.233], [-4.618, 7.434, 9.233], [2.768, 7.434, 9.233], [-4.616, 4.945, 9.813], [-4.616, 11.942, 9.813], [-0.923, 4.945, 9.813], [-2.775, 9.063, 10.302], [0.915, 2.108, 10.319], [0.953, 9.081, 10.288], [-6.446, 6.575, 10.759], [0.914, 6.566, 10.829], [-2.798, 6.573, 10.756], [-2.766, 11.324, 11.014], [0.916, 4.338, 11.212], [-2.742, 4.343, 11.112], [-0.936, 7.816, 11.459], [-4.629, 7.771, 11.498], [2.788, 7.789, 11.471], [-0.886, 10.105, 11.606], [-4.619, 10.051, 11.695], [-0.911, 3.065, 11.771], [-4.614, 5.613, 12.283], [2.838, 5.586, 12.179], [-1.047, 5.671, 12.253], [-2.779, 8.202, 12.797], [-6.484, 8.214, 12.796], [0.937, 8.373, 12.741], [-2.717, 10.811, 13.168], [0.944, 3.586, 13.406], [-2.71, 3.869, 13.324], [-2.781, 12.951, 14.026], [0.909, 6.009, 13.547], [-2.751, 6.085, 14.142], [-0.917, 9.538, 13.789], [-4.405, 9.481, 13.93], [-0.968, 2.483, 14.064], [-0.851, 7.401, 14.17], [-4.682, 7.295, 14.226], [2.686, 7.212, 14.071], [-4.604, 4.645, 14.535], [-4.635, 11.684, 14.397], [-0.775, 4.87, 14.512], [-3.136, 11.042, 16.274], [-3.513, 14.267, 16.286], [-5.905, 15.456, 16.196], [-8.246, 16.706, 16.328], [-1.545, 16.164, 16.27], [-3.922, 17.36, 16.384], [-6.289, 18.621, 16.377], [-1.209, 13.031, 16.434], [-5.692, 12.375, 16.366], [-4.276, 20.541, 16.419], [-6.586, 21.901, 16.221], [-3.066, 9.474, 18.49], [-3.412, 12.641, 18.496], [-5.748, 13.934, 18.504], [-8.104, 15.179, 18.548], [-1.374, 14.581, 18.548], [-3.741, 15.814, 18.525], [-6.1, 17.084, 18.526], [-8.444, 18.378, 18.565], [-1.714, 17.762, 18.517], [-4.085, 18.986, 18.565], [-6.424, 20.288, 18.535], [-3.233, 11.058, 20.745], [-3.569, 14.239, 20.745], [-5.919, 15.511, 20.745], [-8.269, 16.783, 20.745], [-1.554, 16.147, 20.745], [-3.905, 17.419, 20.745], [-6.255, 18.691, 20.745], [-1.219, 12.967, 20.745], [-5.583, 12.331, 20.745], [-4.24, 20.599, 20.745], [-6.591, 21.872, 20.745], [-3.065, 9.468, 22.968], [-3.401, 12.649, 22.968], [-5.751, 13.921, 22.968], [-8.102, 15.193, 22.968], [-1.387, 14.557, 22.968], [-3.737, 15.829, 22.968], [-6.087, 17.101, 22.968], [-8.437, 18.373, 22.968], [-1.722, 17.737, 22.968], [-4.073, 19.009, 22.968], [-6.423, 20.281, 22.968]]}, "run_times": ["search of a film's placings with PET-MAD (116 atoms): 78 s on 16 vCPUs (AMD EPYC).", "r²SCAN+rVV10 relaxation of a slab, 5 runs (44 to 116 atoms): 25 to 507 s each on 16 vCPUs (AMD EPYC, Intel Xeon)."]}